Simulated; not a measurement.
{"formula": "NiPdSe", "space_group": "Pnma", "property": "optical response and colour of a metal", "method": {"name": "r²SCAN", "program": "dft", "known_error": "In our tests on 21 metals, its reflectance near 633 nm missed the measured one by 4 percentage points in the median, but by 19 to 28 in copper, TiN and AuAl₂, and in an earlier test by 38 in VN."}, "notes": ["The spectrum is that of independent particles, without local fields or spin–orbit coupling. The free electrons' damping isn't calculated, but taken as 0.1 eV. The transitions between bands are smeared by 0.1 eV, and their lifetimes, which would smooth peaks and dips, are left out.", "A reflectance is a flat surface's at normal incidence, and the colour is that of its mirror reflection in daylight. They and ε are means over polarisations. The film is free-standing and has that mean ε, and the sunlight is AM1.5G. The sphere is far smaller than the wavelength, and a value for a range is a mean over photon energy.", "The lowest plasmon is taken as the first energy at which ε₁ rises through zero with an ε₂ under 2, or under 5 if that zero is sharp. The strongest peak of energy loss can lie far higher. Over 8 eV ε₁ often grazes zero, so the plasmon can be many eV wide, and another zero could have counted. Its energy hasn't been tested against measurement."], "structure": {"cell": {"a": 8.309, "b": 3.567, "c": 5.958}, "sites": [["Ni", "4c", 0.1153, 0.25, 0.01], ["Pd", "4c", 0.418, 0.25, 0.8497], ["Se", "4c", 0.3421, 0.25, 0.2653]], "relaxed_in": "r²SCAN", "starting_structure": "a calculated one from the Alexandria database"}, "values": {"unscreened_plasma_energy_of_free_electrons_eV": 3.41, "least_unscreened_plasma_energy_over_polarisations_eV": 2.89, "polarisation_of_plasmon_and_onset": "along b", "lowest_plasmon_eV": 17.5, "interband_onset_eV": null, "reflectance_percent": {"450 nm": 45, "550 nm": 52, "633 nm": 57, "650 nm": 58}, "permittivity_at_633_nm": {"ε1": -5.1, "ε2": 15}, "interband_ε2": {"0.5 eV": 72, "0.75 eV": 55, "1 eV": 50, "1.25 eV": 36, "1.5 eV": 26, "2 eV": 15, "3 eV": 11, "5 eV": 5.6}, "plasmonic_quality_−ε1/ε2_at_633_nm": 0.34, "colour_CIELAB": {"L*": 78, "a*": 1, "b*": 7, "C*": 7}, "sunlight_absorbed_by_an_opaque_piece_percent": 40, "daylight_through_a_10_nm_film_percent": 31, "width_of_hyperbolic_range_eV": 0.0, "absorption_of_a_small_sphere_in_water_um2_per_um3": {"400 to 700 nm": 21, "700 to 1350 nm": 4.8}, "mean_interband_ε2_from_800_to_2500_nm": 46}, "ground_state": {"method": "r²SCAN", "program": "dft", "energy_above_hull_meV_per_atom": 71, "magnetic_order": "none"}, "notes_on_the_results": {"notes": ["The free electrons' plasma energy is 3.41 eV (2.9 along a, 4.1 along b and 3.2 along c). The plasmon is given for light polarised along b, where the crystal conducts best. That polarisation's ε₁ first rises through zero at 2.66 eV, but with an ε₂ of 11 that is too damped to count as a plasmon. The lowest zero that is sharp, or has little loss, is the plasmon at 17.50 eV.", "For light polarised along b, the ε₂ of the transitions between bands is already over 1 at 0.3 eV, the lowest energy that is looked at, so no onset is given. A clear window, in which it stays under 1 just above the plasmon, is looked for only where the plasmon lies under 5 eV.", "At 633 nm, depending on the polarisation, it reflects 59% along a, 53% along b and 60% along c, a contrast of 6 points by the unrounded values.", "Between 0.5 and 5 eV, a small sphere of it in water absorbs with its most prominent peak at 4.44 eV, where its cross-section for each volume is 67 μm² per μm³ and ε is −1.3 + 5.1i for the polarisation that absorbs most. The sphere's plasmon needs ε₁ near −3.5 and a small ε₂.", "From 3.08 eV to 3.49 eV, ε₁ is negative for one polarisation and positive for another, and that is the widest of several such stretches. But to count as hyperbolic it has to be larger in size than ε₂ in both, and no such range is 0.05 eV wide. Within that stretch it comes nearest at 3.22 eV, where ε is 0.05 + 11i along a, −1.0 + 12i along b and 0.77 + 9.7i along c."]}, "run_times": {"this_property": ["r²SCAN single point with independent-particle optics (12 atoms, 360 k-points, 180-point k-mesh for the optics, 201 bands, k·p interpolation between the k-points): 3.2 min on 4 vCPUs (AMD EPYC)."]}}